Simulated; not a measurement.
{"formula": "Li2CaUSe4", "space_group": "P2/m", "property": "relaxed structure and formation energy", "method": {"name": "r²SCAN", "program": "dft", "known_error": "On compounds of Pa to Cm in our tests, with or without rVV10, it missed over 50 measured formation enthalpies by 0.07 to 0.08 eV per atom and 147 volumes by 2.2% on average. Its competing phases and elements may have used any of our builds. Put on one zero, their energies agreed within 0.13 meV per atom in nine of ten, but about one magnetic run in fifty ended in another state."}, "notes": ["A learned potential took the relaxation's first steps, and DFT finished it. No distortion of lower symmetry was looked for, except any that an order of spins or orbitals brings, so the crystal may be unstable against one.", "The hull is built from a list of measured and predicted phases of these elements, in the same method. Most of those were relaxed by a learned potential and then loosely by DFT, which in a few left the potential's cell as it was.", "In our tests the cohesive energies of Th to Cm missed by up to 1 eV per atom.", "A label such as Li1 counts that element's sites, in the structure's order.", "The formation energy is relative to bcc Li, fcc Ca, α-U and trigonal Se.", "Our list of phases has no other structure of this formula, so none was compared.", "A partly filled 5f shell has several states in r²SCAN, and a calculation can end in one that is up to 0.1 eV per atom above the lowest, with another gap and another ranking of the magnetic orders.", "The moments on uranium are the spins alone, without the orbital moment, which opposes the spin and is usually as large or larger. The real moments on uranium, and their order, may be quite different, or they may vanish.", "Uranium has no stable isotope, so this crystal is radioactive.", "Its gap is called direct or indirect in the zone of the magnetic cell, which is twice as large as the crystal's primitive cell and folds its bands. r²SCAN puts the filled 5f levels of uranium too high and the empty ones too low, so the real gap may be much wider than r²SCAN's.", "r²SCAN can choose the wrong magnetic order, or give one to a crystal that really has none."], "structure": {"cell": {"a": 6.86, "b": 4.152, "c": 7.112, "beta": 109.73}, "sites": [["Li", "1a", 0, 0, 0], ["Li", "1f", 0, 0.5, 0.5], ["Ca", "1e", 0.5, 0.5, 0], ["U", "1g", 0.5, 0, 0.5], ["Se", "2m", 0.2495, 0, 0.7374], ["Se", "2n", 0.2448, 0.5, 0.256]], "relaxed_in": "r²SCAN", "before_relaxation": {"source": "a calculated one from the Alexandria database", "space_group": "P2/m", "cell": {"a": 6.87, "b": 4.117, "c": 7.126, "beta": 109.8}, "sites": [["Li", "1a", 0, 0, 0], ["Li", "1f", 0, 0.5, 0.5], ["Ca", "1e", 0.5, 0.5, 0], ["U", "1g", 0.5, 0, 0.5], ["Se", "2m", 0.2469, 0, 0.7359], ["Se", "2n", 0.2451, 0.5, 0.2573]]}}, "values": {"formation_energy_eV_per_atom": -1.711, "energy_above_hull_meV_per_atom": 17, "cohesive_energy_eV_per_atom": 4.31, "band_gap_eV": 0.47, "gap_is_direct": false, "least_direct_gap_eV": 0.67, "density_g_per_cm3": 5.29, "volume_Å3_per_atom": 23.83, "magnetic_order": "antiferromagnetic", "kind_of_order_is_decided_in_this_method": true, "net_moment_μB_per_formula_unit": 0.0, "dimensions_of_bonding": 3, "is_polar": false, "nearest_neighbours_Å": {"Li–Se": 2.79, "U–Se": 2.79, "Ca–Se": 2.92}, "neighbours": {"Li1": "6 Se (4 at 2.89 and 2 at 2.93 Å) [LiSe₆ octahedron, angles 86 to 94°]", "Li2": "6 Se (2 at 2.79 and 4 at 2.85 Å) [LiSe₆ octahedron, angles 87 to 93°]", "Ca": "6 Se (2 at 2.92 and 4 at 2.93 Å) [CaSe₆ octahedron]", "U": "6 Se (2 at 2.79 and 4 at 2.89 Å) [USe₆ octahedron]", "Se1": "1 U at 2.79 Å, 3 Li (2 at 2.85 and 1 at 2.93 Å) and 2 Ca at 2.93 Å", "Se2": "3 Li (1 at 2.79 and 2 at 2.89 Å), 2 U at 2.89 Å and 1 Ca at 2.92 Å"}, "lowest_mixture_of_other_formulas": [{"formula": "Li2USe3", "space_group": "C2/m", "share_of_atoms": 0.75, "formation_energy_eV_per_atom": -1.53, "structure_is_by_analogy": true}, {"formula": "CaSe", "space_group": "Fm-3m", "share_of_atoms": 0.25, "formation_energy_eV_per_atom": -2.324, "structure_is_from": "the Materials Project"}], "energy_above_that_mixture_meV_per_atom": 17}, "notes_on_the_results": {"notes": ["Through its 6 Se, Li1 shares edges with 6 Li, 4 Ca and 2 U, and corners with 6 U. Through its 6 Se, Li2 shares edges with 6 Li, 2 Ca and 4 U, and corners with 6 Ca. Through its 6 Se, Ca shares edges with 6 Li, 2 Ca and 4 U, and corners with 6 Li. Through its 6 Se, U shares edges with 6 Li, 4 Ca and 2 U, and corners with 6 Li.", "Its bands and formation energy have no values with spin–orbit coupling, since the further runs for that didn't find the crystal's gap again, even without the coupling. Those runs have no gap, with the coupling or without it."]}, "run_times": {"relaxation_and_ground_state": ["The learned potential PET-OMat, first guess at the structure, which DFT may not use (8 atoms): 10 s on 4 vCPUs (AMD EPYC).", "r²SCAN single point, 5 runs (8 atoms): from 10 s (96 k-points, light settings) to 27 s (112 k-points, spin-polarised, light settings) on 4 vCPUs (Intel Xeon), summing to 1.7 min.", "r²SCAN single point, 12 runs (spin-polarised): from 11 s (16 atoms, 48 k-points, light settings) to 38 s (8 atoms, 210 k-points) on 16 vCPUs (Intel Xeon), summing to 4.0 min.", "r²SCAN relaxation (8 atoms, 224 k-points, spin-polarised, 7 steps): 3.3 min on 16 vCPUs (Intel Xeon).", "r²SCAN single point with band energies, 4 runs (16 atoms, spin-polarised): from 22 s (36 k-points, bands at 12 k-points) to 78 s (120 k-points, bands at 126 k-points) on 16 vCPUs (Intel Xeon), summing to 3.4 min.", "r²SCAN+SOC single point with band energies (16 atoms, 36 k-points, bands at 12 k-points): 54 s on 16 vCPUs (Intel Xeon).", "Together these used 3.2 vCPU-hours."]}}